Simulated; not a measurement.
{"formula": "Bi2N2Se3", "space_group": "P-1", "property": "Bader charges", "method": {"name": "r²SCAN+rVV10, with Bader's analysis of the density", "program": "our DFT code", "known_error": "In our tests on over 100 crystals, our DFT code's and VASP's mean charges of an element differed by 0.01 e in the median, and by about 0.3 e at most, in perchlorates, where our DFT code's match a calculation with all the electrons."}, "notes": ["Sites are numbered by element in the order of the structure's list, and are given only where an element's atoms differ by 0.05 e or more.", "A Bader charge is not an oxidation state: in a salt it's usually smaller, and in an alloy it also counts how the atoms share the space.", "Our own script averages the atoms' charges, and gives any maximum of the density on a bond between two like atoms of a non-metal or metalloid to those atoms.", "The values leave out spin–orbit coupling.", "The remaining notes are on the crystal's structure and ground state.", "The ground state's two gaps alone don't show whether spin–orbit coupling has inverted the bands.", "Without spin–orbit coupling, the gap in r²SCAN+rVV10 of a compound of Pb, Bi or Po can be far wider than the real one, as it is in PbTe and Bi₂Te₃.", "With spin–orbit coupling a gap in r²SCAN+rVV10 is usually too narrow, unless the bands are inverted, so it needn't be nearer the real one than the gap without."], "caution": "The crystal's structure or ground state is in some doubt; see the notes after the results.", "structure": {"cell": {"a": 4.153, "b": 7.114, "c": 7.87, "alpha": 79.33, "beta": 61.7, "gamma": 73.01}, "sites": [["Bi", "2i", 0.4605, 0.2881, 0.8834], ["N", "2i", 0.4584, 0.952, 0.471], ["Se", "1a", 0, 0, 0], ["Se", "2i", 0.0693, 0.4289, 0.2404]], "relaxed_in": "r²SCAN+rVV10", "starting_structure": "a calculated one from the Alexandria database"}, "values": {"mean_charges_e": {"Bi": 1.14, "N": -0.03, "Se": -0.74}, "charges_of_unlike_sites_e": {"Se1": -0.85, "Se2": -0.69}, "mean_basin_volumes_Å3": {"Bi": 26.3, "N": 17.7, "Se": 35.8}}, "ground_state": {"method": "r²SCAN+rVV10", "program": "our DFT code", "energy_above_hull_meV_per_atom": 103, "magnetic_order": "none"}, "notes_on_the_results": {"notes": ["The remaining notes are on the crystal's structure and ground state.", "The crystal's relaxation moved far from the starting structure."]}, "run_times": {"this_property": ["Our DFT code, r²SCAN+rVV10 single point with Bader charges (7 atoms, 192 k-points): 11 s on 16 vCPUs (AMD EPYC)."]}}